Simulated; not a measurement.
{"formula": "Y3Pt3Ga8", "space_group": "C2/m", "property": "plasma frequency and Fermi velocity", "method": {"name": "r²SCAN", "program": "The DFT code and BoltzTraP2 26.3.1", "known_error": "In our tests on 28 metals, its plasma frequencies missed the measured ones by 13% in the median and were mostly too high, most of all in the magnets Fe and FeSn, at 1.7 and 2.6 times the measured."}, "notes": ["BoltzTraP2 interpolated the bands from 1690 irreducible k-points. The sums over the Fermi surface are at 300 K, without spin–orbit coupling. The plasma frequency is Drude's, unscreened. All electrons are taken to have one mean free path λ, which isn't calculated. Correlations that make electrons heavier are left out."], "values": {"plasma_frequency_eV": 3.28, "rms_fermi_velocity_1e5_m_per_s": 4.94, "resistivity_times_mean_free_path_1e-16_ohm_m2": 24.4, "lowest_plasma_frequency_eV": 2.33, "highest_plasma_frequency_eV": 4.41, "resistivity_times_mean_free_path_along_best_axis_1e-16_ohm_m2": 14.2, "resistivity_times_mean_free_path_along_worst_axis_1e-16_ohm_m2": 45.5}, "structure": {"cell": {"a": 15.609, "b": 4.301, "c": 9.269, "beta": 125.71}, "sites": [["Y", "2a", 0, 0, 0], ["Y", "4i", 0.2925, 0, 0.2914], ["Pt", "2c", 0, 0, 0.5], ["Pt", "4i", 0.3535, 0, 0.9939], ["Ga", "4i", 0.1415, 0, 0.4291], ["Ga", "4i", 0.1512, 0, 0.8685], ["Ga", "4i", 0.3433, 0, 0.713], ["Ga", "4i", 0.4995, 0, 0.3234]], "relaxed_in": "r²SCAN", "starting_structure": "a calculated one from the Alexandria database"}, "ground_state": {"method": "r²SCAN", "program": "dft", "energy_above_hull_meV_per_atom": 28, "magnetic_order": "none"}, "notes_on_the_results": {"notes": ["The plasma frequency is 4.41 eV along b, 2.71 at 19° from a and 2.33 at 19° from the normal to the ab plane, with a root mean square of 3.28. On their own k-mesh, these sums have 0.30 states per eV and atom at the Fermi level.", "The resistivity times λ is 14.2 × 10⁻¹⁶ Ω m² along b, 32.8 at 2° from [10−1] and 45.5 at 21° from the normal to the ab plane, with a harmonic mean of 24.4."]}, "run_times": {"this_property": ["r²SCAN single point with band energies, 8 runs (14 atoms, 189 k-points): from 15 s (bands at 85 k-points) to 55 s (bands at 845 k-points) on 16 vCPUs, summing to 4.9 min.", "BoltzTraP2, band interpolation and Boltzmann transport, 4 runs (14 atoms, 6 bands): from 3 s (85 irreducible k-points) to 15 s (1,690 irreducible k-points) on 4 vCPUs (AMD EPYC), summing to 25 s.", "Together these used 80 vCPU-minutes."]}}